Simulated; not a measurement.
{"formula": "MgCu4Si2", "space_group": "R-3m", "property": "plasma frequency and Fermi velocity", "method": {"name": "r²SCAN", "program": "The DFT code and BoltzTraP2 26.3.1", "known_error": "In our tests on 28 metals, its plasma frequencies missed the measured ones by 13% in the median and were mostly too high, most of all in the magnets Fe and FeSn, at 1.7 and 2.6 times the measured."}, "notes": ["BoltzTraP2 interpolated the bands from 598 irreducible k-points. The sums over the Fermi surface are at 300 K, without spin–orbit coupling. The plasma frequency is Drude's, unscreened. All electrons are taken to have one mean free path λ, which isn't calculated. Correlations that make electrons heavier are left out."], "structure": {"cell": {"a": 4.025, "c": 20.671}, "sites": [["Mg", "3a", 0, 0, 0], ["Cu", "6c", 0, 0, 0.1304], ["Cu", "6c", 0, 0, 0.4068], ["Si", "6c", 0, 0, 0.2468]], "relaxed_in": "r²SCAN", "starting_structure": "a calculated one from the Alexandria database"}, "values": {"plasma_frequency_eV": 6.93, "rms_fermi_velocity_1e5_m_per_s": 9.07, "resistivity_times_mean_free_path_1e-16_ohm_m2": 9.69, "lowest_plasma_frequency_eV": 6.39, "highest_plasma_frequency_eV": 7.18, "resistivity_times_mean_free_path_along_best_axis_1e-16_ohm_m2": 9.28, "resistivity_times_mean_free_path_along_worst_axis_1e-16_ohm_m2": 10.6}, "ground_state": {"method": "r²SCAN", "program": "dft", "energy_above_hull_meV_per_atom": 96, "magnetic_order": "none"}, "notes_on_the_results": {"notes": ["The plasma frequency is 7.18 eV in the ab plane and 6.39 along c, with a root mean square of 6.93. On their own k-mesh, these sums have 0.31 states per eV and atom at the Fermi level.", "The resistivity times λ is 9.28 × 10⁻¹⁶ Ω m² in the ab plane and 10.6 along c, with a harmonic mean of 9.69."]}, "run_times": {"this_property": ["r²SCAN single point with band energies, 2 runs (7 atoms, 500 k-points): 11 s (bands at 98 k-points) and 12 s (bands at 213 k-points) on 4 vCPUs (AMD EPYC).", "r²SCAN single point with band energies, 3 runs (7 atoms, 500 k-points): from 7 s (bands at 320 k-points) to 9 s (bands at 598 k-points) on 16 vCPUs (AMD EPYC), summing to 24 s.", "BoltzTraP2, band interpolation and Boltzmann transport, 3 runs (7 atoms, 5 bands): from 8 s (598 irreducible k-points) to 11 s (213 irreducible k-points) on 4 vCPUs (AMD EPYC), summing to 29 s.", "Together these used 9.9 vCPU-minutes."]}}